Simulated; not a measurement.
{"series": "Exchange of X in Co(cod)X with H2, in the gas", "what_changes": "the ligand X", "about": "These values are gathered from the members' own records, and the series may have further members that aren't given here. A pair of members is compared in the methods that have both. The methods disagree on it if two put it in opposite orders, each by more than any stated margin, and it's otherwise too close to tell if one is within that margin. Signs are counted likewise. A percentage is null where the mean size is within the margin. Agreement between methods doesn't show that they're right.", "quantities": [{"quantity": "the reaction's enthalpy at 298 K, in kJ/mol", "methods_and_checks": ["Single points, in Gaussian bases, on PBE0-D3(BJ) structures, with shared vibrational and spin–orbit terms. CCSD(T) is in a triple-zeta basis, with MP2's correction to quadruple zeta. A member may never have been made. The check that follows covers only the members that are marked as within it. On 30 measured exchange enthalpies (nearly all the mean, per ligand, of replacing all of a centre's halides, methyls or hydrides with HF or water), ωB97M-V is off by a mean of 5 kJ/mol (11%), and passes the marks that were set beforehand."], "members": [{"member": "CoCp(cod) (X = Cp)", "note": "ωB97M-V's reaction energy is 89 kJ/mol below CCSD(T)'s 281 (both electronic), so the main value is unsure. The methods disagree on the spin of CoH(cod): the broken-symmetry singlet (a mixture of spins, with ⟨S²⟩ = 0.72 in ωB97M-V) is lower in ωB97M(2). Every value is for the triplet. Its own record has more doubts.", "ωB97M-V": 194.2, "PBE0-D3(BJ)": 192.2, "r²SCAN-D4": 247.6, "ωB97M(2)": 402.6, "CCSD(T)": 282.9}, {"member": "Co(MeCp)(cod) (X = MeCp, methylcyclopentadienyl)", "note": "ωB97M-V's reaction energy is 91 kJ/mol below CCSD(T)'s 286 (both electronic), so the main value is unsure. The methods disagree on the spin of CoH(cod): the broken-symmetry singlet (a mixture of spins, with ⟨S²⟩ = 0.72 in ωB97M-V) is lower in ωB97M(2). Every value is for the triplet. Its own record has more doubts.", "ωB97M-V": 196.5, "PBE0-D3(BJ)": 193.1, "r²SCAN-D4": 249.0, "ωB97M(2)": 408.9, "CCSD(T)": 287.8}, {"member": "Co(acac)(cod) (X = acac, acetylacetonato)", "note": "The methods disagree on the spin of Co(acac)(cod): the singlet is lower in r²SCAN-D4 and ωB97M(2). Every value is for the triplet. The methods disagree on the spin of CoH(cod): the broken-symmetry singlet (a mixture of spins, with ⟨S²⟩ = 0.72 in ωB97M-V) is lower in ωB97M(2). Every value is for the triplet.", "ωB97M-V": 179.7, "PBE0-D3(BJ)": 172.4, "r²SCAN-D4": 193.9, "ωB97M(2)": 194.8}], "agreement": {"margin": 4.0, "all methods": {"on_each_member's_sign": {"agree": 3, "disagree": 0}, "on_each_pair's_order": {"agree": 2, "disagree": 0, "too_close_to_tell": 1}}, "PBE0-D3(BJ) against ωB97M-V": {"on_each_member's_sign": {"agree": 3, "disagree": 0}, "on_each_pair's_order": {"agree": 2, "disagree": 0, "too_close_to_tell": 1}, "mean_difference": -4.23, "mean_absolute_difference_as_percent_of_the_mean_size": 2.2, "mean_absolute_difference_in_changes_between_members_as_percent_of_their_mean_size": 31.5}, "r²SCAN-D4 against ωB97M-V": {"on_each_member's_sign": {"agree": 3, "disagree": 0}, "on_each_pair's_order": {"agree": 2, "disagree": 0, "too_close_to_tell": 1}, "mean_difference": 40.0, "mean_absolute_difference_as_percent_of_the_mean_size": 21.1, "mean_absolute_difference_in_changes_between_members_as_percent_of_their_mean_size": 233.3}, "ωB97M(2) against ωB97M-V": {"on_each_member's_sign": {"agree": 3, "disagree": 0}, "on_each_pair's_order": {"agree": 2, "disagree": 0, "too_close_to_tell": 1}, "mean_difference": 145.0, "mean_absolute_difference_as_percent_of_the_mean_size": 76.4, "mean_absolute_difference_in_changes_between_members_as_percent_of_their_mean_size": 1174.4}, "CCSD(T) against ωB97M-V": {"on_each_member's_sign": {"agree": 2, "disagree": 0}, "on_each_pair's_order": {"agree": 0, "disagree": 0, "too_close_to_tell": 1}, "mean_difference": 90.0, "mean_absolute_difference_as_percent_of_the_mean_size": 46.1, "mean_absolute_difference_in_changes_between_members_as_percent_of_their_mean_size": null}}}, {"quantity": "the saddle point's enthalpy over the separate reactants at 298 K, in kJ/mol", "methods_and_checks": ["Single points, in Gaussian bases, on PBE0-D3(BJ) structures, with shared vibrational and spin–orbit terms. CCSD(T) is in a triple-zeta basis, with MP2's correction to quadruple zeta. A member may never have been made. The check that follows covers only the members that are marked as within it. A check on 9 measured activation energies (of β-hydride elimination from alkyls of B, Al and Ga, and of the decay of SiH4, Si2H6 and GeH4) missed its marks, as only 5 gave a saddle in PBE0. With ωB97M-V added for such saddles, 9 of the same cases give one, and ωB97M-V is off by a mean of 10 kJ/mol (6.3%), and most on Si2H6, whose saddle lies under its products. Its changes between like molecules are 83% off, and too few are clear for a verdict. Any complex of the two reactants isn't calculated here. Where a Lewis acid meets a base such as NH3 or H2O, the barrier from their complex can be higher by 100 kJ/mol or more."], "members": [{"member": "CoCp(cod) (X = Cp)", "note": "The saddle is a singlet, and leads to products of that spin or to their complex. Reaching the triplet product needs a change of spin, and a saddle in that spin may lie lower. Oxidative addition followed by reductive elimination, a common path on a centre with d electrons to spare, wasn't searched. ωB97M-V's reaction energy is 89 kJ/mol below CCSD(T)'s 281 (both electronic), so the main value is unsure. In ωB97M-V, the saddle is a mixture of spins (⟨S²⟩ is 1.00, against 0.00 for a pure singlet), and its energy isn't corrected for that. Its own record has more doubts.", "ωB97M-V": 232.9, "PBE0-D3(BJ)": 204.2, "r²SCAN-D4": 215.1, "ωB97M(2)": 323.8}, {"member": "Co(MeCp)(cod) (X = MeCp, methylcyclopentadienyl)", "note": "The saddle is a singlet, and leads to products of that spin or to their complex. Reaching the triplet product needs a change of spin, and a saddle in that spin may lie lower. Oxidative addition followed by reductive elimination, a common path on a centre with d electrons to spare, wasn't searched. ωB97M-V's reaction energy is 91 kJ/mol below CCSD(T)'s 286 (both electronic), so the main value is unsure. In ωB97M-V, the saddle is a mixture of spins (⟨S²⟩ is 0.97, against 0.00 for a pure singlet), and its energy isn't corrected for that. Its own record has more doubts.", "ωB97M-V": 229.7, "PBE0-D3(BJ)": 199.9, "r²SCAN-D4": 209.4, "ωB97M(2)": 317.8}, {"member": "Co(acac)(cod) (X = acac, acetylacetonato)", "note": "In enthalpy the saddle lies below the separate products, so parting those takes more than this barrier. Oxidative addition followed by reductive elimination, a common path on a centre with d electrons to spare, wasn't searched. The methods disagree on the spin of Co(acac)(cod): the singlet is lower in r²SCAN-D4 and ωB97M(2). Every value is for the triplet. Its own record has more doubts.", "ωB97M-V": 112.5, "PBE0-D3(BJ)": 95.6, "r²SCAN-D4": 97.6, "ωB97M(2)": 107.7}], "agreement": {"margin": 4.0, "all methods": {"on_each_member's_sign": {"agree": 3, "disagree": 0}, "on_each_pair's_order": {"agree": 2, "disagree": 0, "too_close_to_tell": 1}}, "PBE0-D3(BJ) against ωB97M-V": {"on_each_member's_sign": {"agree": 3, "disagree": 0}, "on_each_pair's_order": {"agree": 2, "disagree": 0, "too_close_to_tell": 1}, "mean_difference": -25.1, "mean_absolute_difference_as_percent_of_the_mean_size": 13.1, "mean_absolute_difference_in_changes_between_members_as_percent_of_their_mean_size": 10.7}, "r²SCAN-D4 against ωB97M-V": {"on_each_member's_sign": {"agree": 3, "disagree": 0}, "on_each_pair's_order": {"agree": 2, "disagree": 0, "too_close_to_tell": 1}, "mean_difference": -17.7, "mean_absolute_difference_as_percent_of_the_mean_size": 9.2, "mean_absolute_difference_in_changes_between_members_as_percent_of_their_mean_size": 4.5}, "ωB97M(2) against ωB97M-V": {"on_each_member's_sign": {"agree": 3, "disagree": 0}, "on_each_pair's_order": {"agree": 2, "disagree": 0, "too_close_to_tell": 1}, "mean_difference": 58.1, "mean_absolute_difference_as_percent_of_the_mean_size": 32.0, "mean_absolute_difference_in_changes_between_members_as_percent_of_their_mean_size": 79.5}}}]}